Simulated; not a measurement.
{"formula": "SrSnS3", "space_group": "Pnma", "property": "quasiparticle band gap", "method": {"name": "G₀W₀ from r²SCAN, without phonons or spin–orbit coupling, but for the values that name the coupling", "program": "dft", "known_error": "In our tests on 16 semiconductors with heavy atoms, none an oxide, G₀W₀ from r²SCAN missed the measured band gap by 0.2 eV on average without spin–orbit coupling, and by 0.13 with it."}, "notes": ["For the gap with spin–orbit coupling, each band edge is moved as the coupling moves it in r²SCAN.", "The DFT code gives the quasiparticle levels, and our own scripts extrapolate them in plane waves and k-points and interpolate them onto a denser mesh of k-points.", "Coordinates of k are in the reciprocal axes of the conventional cell."], "values": {"band_gap_eV": 1.83, "gap_type": "indirect", "valence_top_at": "near k = (0, 0.18, 0)", "conduction_bottom_at": "near k = (0.27, 0, 0)", "least_direct_gap_eV": 2.13, "least_direct_gap_at": "near k = (0.27, 0, 0)", "numerical_error_eV": 0.06, "quasiparticle_weight_at_valence_top": 0.75, "quasiparticle_weight_at_conduction_bottom": 0.78, "gap_between_the_same_states_in_r²SCAN_eV": 1.12, "gap_between_the_same_states_with_bare_exchange_eV": 6.9, "band_gap_with_spin_orbit_eV": 1.84, "least_direct_gap_with_spin_orbit_eV": 2.13}, "structure": {"cell": {"a": 8.336, "b": 3.888, "c": 14.179}, "sites": [["Sr", "4c", 0.0754, 0.25, 0.1769], ["Sn", "4c", 0.3278, 0.25, 0.9422], ["S", "4c", 0.2039, 0.25, 0.785], ["S", "4c", 0.3472, 0.25, 0.5047], ["S", "4c", 0.4737, 0.25, 0.1043]], "relaxed_in": "r²SCAN", "starting_structure": "a calculated one from the Materials Project"}, "ground_state": {"method": "r²SCAN", "program": "dft", "energy_above_hull_meV_per_atom": 4, "band_gap_eV": 1.12, "band_gap_with_spin_orbit_eV": 1.12, "magnetic_order": "none"}, "notes_on_the_results": {"notes": ["On 30 k-points, with the screening and the empty bands cut off at 100 eV, G₀W₀'s gap is an unconverged 1.74 eV. Extrapolating the mesh, from 18 and 30 points, changes that by +0.02 eV. Extrapolating the basis, by runs with harder PAW files and cutoffs of up to 260 eV on a coarser mesh, and by a remainder that is fitted to higher cutoffs in small cells, changes it by +0.07 eV. The numerical error is about ±0.06 eV, mostly from the basis.", "Spin–orbit coupling changes r²SCAN's gap by under 0.02 eV."]}, "run_times": {"this_property": ["G₀W₀@r²SCAN quasiparticle energies with their ground state, 2 runs (20 atoms): 40 s (2 k-points, 2,312 bands, 165 eV screening cutoff) and 43 s (18 k-points, 1,128 bands, 100 eV screening cutoff) on 16 vCPUs (AMD EPYC).", "G₀W₀@r²SCAN quasiparticle energies with their ground state, 2 runs (20 atoms): 41 s (30 k-points, 1,128 bands, 100 eV screening cutoff) and 93 s (2 k-points, 4,475 bands, 260 eV screening cutoff) on 60 vCPUs.", "G₀W₀@r²SCAN quasiparticle energies with their ground state, 2 runs (20 atoms, 2 k-points): 39 s (1,128 bands, 100 eV screening cutoff) and 49 s (1,223 bands, 105 eV screening cutoff) on 4 vCPUs (AMD EPYC).", "r²SCAN single point with band energies, 2 runs (20 atoms, 24 k-points): 17 s (bands at 4 k-points) and 21 s (bands at 13 k-points) on 4 vCPUs (AMD EPYC).", "r²SCAN+SOC single point with band energies (20 atoms, 24 k-points, with a search for the band edges over many further k-points): 36 s on 16 vCPUs (AMD EPYC).", "Together these used 2.9 vCPU-hours."]}}